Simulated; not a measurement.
{"property": "capture of carriers at a defect's level", "host": "Hf₀.₅Zr₀.₅O₂ in hafnia's polar orthorhombic form, with Hf and Zr in alternate (001) planes", "formula": "HfZrO4", "space_group": "Pc", "defect": "N on a site of O next to W on a site of Hf", "symbol": "N_O–W_Hf", "level": "(-2/-3)", "lies_on": "site 3 of O's 4 kinds (2 Hf and 2 Zr at a mean 2.19 Å in the crystal)", "series": ["Capture at the levels of N_O–W_Hf in Hf₀.₅Zr₀.₅O₂ in hafnia's polar orthorhombic form, with Hf and Zr in alternate (001) planes", "Capture at the (-2/-3) level of N_O in Hf₀.₅Zr₀.₅O₂ in hafnia's polar orthorhombic form, with Hf and Zr in alternate (001) planes, alone and with a neighbouring defect", "Capture at the (-2/-3) level of W_Hf in Hf₀.₅Zr₀.₅O₂ in hafnia's polar orthorhombic form, with Hf and Zr in alternate (001) planes, alone and with a neighbouring defect"], "method": "Every value is calculated by DFT, and not measured, in our plane-wave PAW DFT code. Each is under its method's name: the screened hybrid HSE06; DD-r²SCAN, which is r²SCAN with a share of 1/ε∞ = 0.205 of unscreened exact exchange; the middle-range hybrid HISS; or plain r²SCAN, whose gap is too narrow. The cell has 144 sites, on r²SCAN's lattice, with one mean-value k-point and smooth cutoffs centred on 510 eV (HSE06 and HISS) and 540 eV (DD-r²SCAN and r²SCAN). Each charge's start came from a search of many sites, shapes and spins in r²SCAN and HSE06, on an earlier build. HSE06 relaxed those starts. To find two states that a downhill path joins, one charge's structure is then given the other charge and relaxed. Each method relaxed both states at those spins, and followed each along the line through the minima, with closed shells kept unpolarised. Lower electronic states were searched for at both minima's structures, and not at the other points. The points take a looser SCF tolerance than the default, which moved a test's energy by under 0.2 meV. Where the carrier leaves its orbital on the defect, the difference of the two curves is extended as a straight line. Levels have Kumagai and Oba's correction (Phys. Rev. B 89, 195205), and count from that method's own band edges. The ions beyond the cell are added, as a second vibration that a point charge displaces, to the relaxation energies, Huang–Rhys factors, light, barriers and cross-sections. Cross-sections follow Alkauskas, Yan and Van de Walle (Phys. Rev. B 90, 075202), on each method's anharmonic curves. All take HSE06's electron–phonon coupling with the bands within 26 meV of the edge, uncorrected for the cell's charge, and a point charge's Sommerfeld factor at HSE06's harmonic mean mass. That analysis is by our own code. There is no spin–orbit coupling, dispersion term, vibrational entropy or narrowing of the gap by vibrations.", "lab_check": {"result": "This kind missed most of the marks that were set before it was compared with measurements. Only its levels passed. The figures are HSE06's, mostly for Si, Ge and GaN, and no gate oxide or silicon nitride was checked.", "levels": "Passed in HSE06 and DD-r²SCAN, and missed in the other two. 55 of 57 were found, and missed by 0.13 eV on average (10% of the gap), and by up to 0.67. DD-r²SCAN's missed by 0.13, HISS's by 0.18 and r²SCAN's by 0.28. Differences within a host missed by 0.14 eV, which is 90% of their mean size, though those over 0.2 eV had the right sign in 93% of pairs. The only three in oxides (Ga₂O₃ and ZnO) were all about 0.4 eV too shallow (34 to 71% of their depth). HSE06's gaps of GaN and AlN are 8% too narrow, and the other hybrids' 5 to 16% too wide. Oxides' gaps may be further off.", "relaxation_energies": "Missed. 20 were too large by 0.17 eV on average (53% of the measured mean), as an offset and not a factor, and the other hybrids' were larger still. In GaN about 0.07 eV of that comes from how the measured ones are defined. Changes within a host were good to 28%, and those over 0.1 eV had the right sign in 96% of pairs. Ten phonon energies were 37% too low, largely as they leave out the ions beyond the cell.", "light": "Missed. All 16 energies were too low, by 0.45 eV on average (17%; DD-r²SCAN's missed by 12% and HISS's by 11%) and by up to 1.3 in ZnO, though changes over 0.2 eV within a host all had the right sign. Ten widths in GaN were within 11% on average, but their order was unreliable.", "cross_sections": "Missed badly. 30 of 44 got a value. The 16 that release under three times their relaxation energy were off by a median factor of 10, and by up to 10⁵. The other 14 were off by a median factor of about 6,000, and by up to 10¹⁰ or more, nearly all too low, as were all 7 at attractive centres.", "barriers": "Missed. The cross-sections' own had a value for only 11, which missed by 0.02 eV on average, or as much as their size. Of the 16 classical barriers on the curves, 8 were under 0.1 eV, and the rest were 0.12 to 2.3 eV. So a high barrier or a small cross-section here doesn't show that the real capture is slow."}, "known_error": "A random sample, of 69 levels of 25 defects, was repeated in HSE06 in a cell about twice as large, at one k-point. In gaps over 2 eV the levels moved by 0.3% of the gap on average, the relaxation energies by 1.5% of their mean and the barriers by 5% of theirs. In narrower gaps those were 1.3%, 7% and 27%, the last mostly in a few cases. Cross-sections typically moved under twofold, but at worst by over 10⁵ (in Ge). By the later, fuller set of those repeats, about one in nine distances between the minima, and one in seven Huang–Rhys factors, moved by 10% or more. Searching 26 crossings in all coordinates changed their barriers by about 20% of their mean, and lowered 5 by over 0.1 eV. In a small cell, VASP's HSE06 repeated 172 sums of the two relaxation energies to 0.3% of their mean in the wider gaps, and to 0.5% in the narrower. In one more it ended in another electronic state, and was 55% higher. A barrier that rests on an extended curve is rough. Searching 61 defects again, with three times the random moves, found a lower state at 7 of their 183 stable charges (4%).", "definitions": "Q is the mass-weighted distance along the straight line from the higher charge's minimum (x = 0) to the lower's (x = 1). A charge's relaxation energy is its energy at the other's structure above its own minimum. Its phonon energy is from the cell's curvature along Q about that minimum, and its Huang–Rhys factor counts the phonons in its relaxation. A barrier on the curves is the least classical energy at which the two states meet, with the carrier at its band's edge. Tunnelling or a crossing off the line can make a real activation energy far lower, and a repulsive centre's field adds to it. Marcus's is (released − λ)²/4λ, for the mean relaxation energy λ, where the two are within twofold. A capture is inverted if it releases more than the final charge's relaxation energy. Light's energies are vertical ones, between the level and that band's edge. They're given where they lie in the gap and both charges keep the carrier on the defect, and don't show that it glows. A width is at half height, for a Gaussian. It takes one vibration along the line for all those in the cell, and so is narrower than they would give wherever soft and stiff ones both take part. A cross-section is for direct capture by many phonons alone, into one final structure, and is the coefficient over √(3kT/m), with the density-of-states mass. It leaves out capture through excited or hydrogen-like states, other vibrations, Auger capture and light, so a real one can be far larger. The carrier is taken to be in its band, though many oxides trap holes by themselves. A host's atom between the sites, with an empty site beside it, has sometimes just swung aside by about 1 Å, with its bonds whole. A small v is a vacancy.", "notes_with_values_in_HSE06_unless_they_name_another_method": ["In this host HSE06 traps a hole with no defect, about 0.35 eV from its band's edge. So a defect binds one only by as much as its level is deeper than that.", "Some of these results are doubtful; see the notes after them."], "band_gap_eV": {"HSE06": 5.62, "DD-r²SCAN": 6.33, "HISS": 6.49, "r²SCAN": 4.47}, "level_above_valence_band_eV": {"HSE06": 5.07, "DD-r²SCAN": 5.53, "HISS": 5.97, "r²SCAN": 4.16}, "distance_between_the_minima_u½Å": {"HSE06": 5.12, "DD-r²SCAN": 4.93, "HISS": 4.34, "r²SCAN": 5.43}, "longest_move_of_an_atom_Å": {"HSE06": 0.44, "DD-r²SCAN": 0.43, "HISS": 0.37, "r²SCAN": 0.47}, "part_of_each_relaxation_energy_from_ions_beyond_the_cell_eV": 0.29, "states": [{"charge": -2, "net_spin_μB": 3, "structure_in_HSE06": "One N lies on a 4-fold site of O, with 2 Zr at 2.06 to 2.15 Å, 1 W at 2.14 Å, 1 Hf at 2.17 Å and 3 O at 2.60 to 2.63 Å. One W lies 0.32 Å from a 7-fold site of Hf, with 5 O at 2.08 to 2.19 Å and 1 N at 2.14 Å. Those two atoms are 2.14 Å apart.", "relaxation_energy_eV": {"HSE06": 1.42, "DD-r²SCAN": 1.44, "HISS": 1.4, "r²SCAN": 1.36}, "phonon_energy_meV": {"HSE06": 21, "DD-r²SCAN": 22, "HISS": 24, "r²SCAN": 20}, "Huang_Rhys_factor": {"HSE06": 57.0, "DD-r²SCAN": 56.0, "HISS": 51.0, "r²SCAN": 57.0}}, {"charge": -3, "net_spin_μB": 2, "structure_in_HSE06": "One N lies on a 4-fold site of O, with 2 Zr at 2.07 to 2.14 Å, 1 W at 2.12 Å, 1 Hf at 2.18 Å and 3 O at 2.61 to 2.64 Å. One W lies 0.54 Å from a 7-fold site of Hf, with 5 O at 2.11 to 2.36 Å, 1 N at 2.12 Å and 1 Zr at 2.90 Å. Those two atoms are 2.12 Å apart. Of the host's other atoms, these have drawn together: O–Zr from 3.23 to 2.53 Å.", "relaxation_is_a_rough_one_from_an_extended_curve_in": "HSE06, DD-r²SCAN, HISS and r²SCAN", "relaxation_energy_eV": {"HSE06": 1.08, "DD-r²SCAN": 1.11, "HISS": 1.11, "r²SCAN": 1.14}, "phonon_energy_meV": {"HSE06": 21, "DD-r²SCAN": 22, "HISS": 24, "r²SCAN": 20}, "Huang_Rhys_factor": {"HSE06": 41.0, "DD-r²SCAN": 41.0, "HISS": 38.0, "r²SCAN": 46.0}}], "electron_capture": {"reaction": "N_O–W_Hf(-2) + e⁻ → N_O–W_Hf(-3)", "centre": "repulsive", "energy_released_eV": {"HSE06": 0.55, "DD-r²SCAN": 0.8, "HISS": 0.53, "r²SCAN": 0.31}, "barrier_rests_on_an_extended_curve_in": "HSE06, DD-r²SCAN and r²SCAN", "barrier_on_the_curves_eV": {"HSE06": 0.09, "DD-r²SCAN": 0.03}, "Marcus's_barrier_eV": {"HSE06": 0.1, "DD-r²SCAN": 0.04, "HISS": 0.11, "r²SCAN": 0.18}, "absorbed_light_that_frees_the_carrier_eV": {"HSE06": 1.97, "DD-r²SCAN": 2.23, "HISS": 1.93, "r²SCAN": 1.67}, "direct_multiphonon_cross_section_at_300_K_cm²": {"HSE06": 2.6e-19, "DD-r²SCAN": 2.3e-18, "HISS": 1.3e-19, "r²SCAN": 6.7e-21}, "its_range_among_the_hybrids_in_decades": 1.2, "in_HSE06": {"coupling_eV_per_u½Å": 0.015, "coupling_taken_at": "N_O–W_Hf(-3)", "Sommerfeld_factor_at_300_K": 0.0004, "coefficient_at_300_K_cm³_per_s": 2.2e-12, "cross_section_cm²": {"150 K": 6e-21, "450 K": 1.5e-18}, "its_activation_energy_near_300_K_eV": 0.12}}, "hole_capture": {"reaction": "N_O–W_Hf(-3) + h⁺ → N_O–W_Hf(-2)", "centre": "attractive", "energy_released_eV": {"HSE06": 5.07, "DD-r²SCAN": 5.53, "HISS": 5.97, "r²SCAN": 4.16}, "barrier_on_the_curves_eV": {"HSE06": "over 2.5", "DD-r²SCAN": "over 2.5", "HISS": "over 2.5", "r²SCAN": "over 2.5"}, "Marcus's_barrier_eV": {"HSE06": "over 2.5", "DD-r²SCAN": "over 2.5", "HISS": "over 2.5", "r²SCAN": 1.69}, "emitted_light_eV": {"HSE06": 3.65, "DD-r²SCAN": 4.1, "HISS": 4.56, "r²SCAN": 2.8}, "its_width_at_0_K_eV": {"HSE06": 0.48, "DD-r²SCAN": 0.49, "HISS": 0.51, "r²SCAN": 0.47}, "doubts_on_the_cross_section": "In HSE06 the capture releases over three times its relaxation energy, where one vibration gives far too little, and other routes usually take over. The coupling along the line is very weak, as it is where symmetry forbids it, so other vibrations, or a band just past the edge, may carry the capture. An attractive centre often captures much faster through its hydrogen-like states.", "direct_multiphonon_cross_section_at_300_K_cm²": {"HSE06": "under 1e-24", "DD-r²SCAN": "under 1e-24", "HISS": "under 1e-24", "r²SCAN": "under 1e-24"}, "in_HSE06": {"coupling_eV_per_u½Å": 0.0022, "coupling_taken_at": "N_O–W_Hf(-3)", "Sommerfeld_factor_at_300_K": 27.0}}, "agreement_between_methods": {"the_level_lies": {"in the gap's upper half": "HSE06, DD-r²SCAN, HISS and r²SCAN"}, "the_lower_barrier_on_the_curves_is": {"the electron's": "HSE06, DD-r²SCAN, HISS and r²SCAN"}, "the_electron's_capture_is": {"not inverted": "HSE06, DD-r²SCAN, HISS and r²SCAN"}, "the_hole's_capture_is": {"inverted": "HSE06, DD-r²SCAN, HISS and r²SCAN"}, "range_of_λ_among_the_hybrids_as_percent_of_its_mean": 2}, "atoms_in_HSE06": {"orbital_that_takes_the_carrier": "By Löwdin's projections at x = 0.5 and one k-point, which can make like atoms differ, it has 40% on W1 (mostly d) and 28% on Zr3 (mostly d), and 6% on the half of the atoms that is furthest from the defect.", "bonds_and_near_distances_that_change_most_Å_from_-2_to_-3": ["O1–Zr5 3.078 → 2.531", "Zr3–W1 3.152 → 2.903", "O5–W1 2.190 → 2.362", "O8–Hf2 2.269 → 2.404", "Zr5–O10 2.186 → 2.299", "Hf2–O9 2.118 → 2.209"], "columns": "atom | place at x = 0, in Å from the defect's middle | move to x = 1, in Å | moments at x = 0 and 1, in μB | Bader charges likewise", "nearest_atoms": ["N1 | 0.41 -0.70 -0.71 | -0.01 0.08 -0.01 | 0.07 0.07 | -1.71 -1.72", "W1 | -0.41 0.70 0.71 | 0.20 0.10 0.04 | 2.17 1.51 | 2.02 1.65", "Zr1 | -0.97 -1.64 -1.91 | 0.00 0.01 0.00 | 0.04 0.04 | 2.67 2.67", "O1 | 1.10 1.77 -0.25 | -0.18 0.20 -0.35 | 0.08 0.05 | -1.35 -1.36", "O2 | -0.19 1.64 2.59 | -0.11 -0.07 0.13 | 0.07 0.05 | -1.34 -1.34", "O3 | 0.59 -0.76 1.90 | -0.05 -0.06 -0.01 | 0.06 0.03 | -1.36 -1.35", "O4 | -1.54 2.30 -0.16 | 0.02 0.02 0.10 | 0.06 0.05 | -1.36 -1.35", "Zr2 | 1.57 0.59 -1.97 | -0.01 -0.01 -0.07 | 0.04 0.03 | 2.69 2.68", "Hf1 | 1.93 -1.66 0.50 | -0.01 0.05 -0.01 | 0.03 0.04 | 2.72 2.70", "O5 | -2.02 -0.34 1.76 | 0.00 0.01 -0.01 | 0.04 0.01 | -1.37 -1.36", "O6 | 0.57 -0.70 -3.33 | -0.01 -0.02 -0.02 | 0.00 0.00 | -1.39 -1.39", "O7 | 3.07 -0.30 -0.73 | -0.01 0.02 -0.03 | 0.00 0.00 | -1.39 -1.40", "Zr3 | 1.62 0.66 3.12 | -0.06 0.01 -0.07 | 0.08 -0.04 | 2.69 2.52", "Hf2 | 1.97 3.39 0.54 | -0.05 -0.14 0.08 | 0.02 0.03 | 2.76 2.69", "Zr4 | -1.03 3.36 3.12 | -0.02 0.00 0.01 | 0.05 0.03 | 2.71 2.70", "Zr5 | -0.99 3.27 -1.94 | 0.08 -0.08 0.08 | 0.03 0.02 | 2.72 2.72", "O8 | 0.37 4.38 -0.72 | -0.04 0.08 0.01 | 0.00 0.00 | -1.39 -1.38", "O9 | 3.01 4.73 -0.72 | -0.04 -0.06 0.02 | 0.00 0.00 | -1.39 -1.40", "O10 | -2.03 4.68 -3.24 | 0.02 -0.02 0.01 | 0.00 0.00 | -1.39 -1.40"]}, "curves_in_HSE06": {"columns": "x | Q in u½Å | the cell's energy in eV above its own minimum, of N_O–W_Hf(-2) | of N_O–W_Hf(-3). Brackets mark a point that the curve leaves out, as one charge's electrons are changing their state there or before it, and a dash one that wasn't obtained.", "points": ["-1.16 | -5.93 | 2.613 | –", "-0.88 | -4.50 | 1.419 | –", "-0.60 | -3.10 | 0.627 | –", "-0.33 | -1.71 | 0.176 | (0.959)", "0.00 | 0.00 | 0.000 | (0.714)", "0.25 | 1.28 | 0.082 | 0.484", "0.50 | 2.56 | 0.305 | 0.258", "0.75 | 3.84 | 0.653 | 0.076", "1.00 | 5.12 | 1.135 | 0.000", "1.35 | 6.93 | 2.109 | 0.211", "1.58 | 8.10 | 2.988 | 0.632", "1.83 | 9.37 | 4.255 | 1.435", "2.07 | 10.60 | 5.876 | 2.643"]}, "host_crystal": {"primitive_cell_Å": ["0.0000 5.0511 0.0000", "-0.0077 0.0000 5.0781", "5.2654 0.0000 -0.0080"], "supercell_matrix": [[-2, 1, -1], [1, -2, -1], [-1, -2, 1]], "nearest_image_Å": 12.5, "means_over_directions_in_r²SCAN": {"optical_permittivity": 4.88, "static_permittivity": 23.6, "mean_longitudinal_optical_phonon_meV": 83}, "masses_of_one_band_and_valley_in_HSE06": {"electron": {"density_of_states": 1.8, "harmonic_mean": 1.8}, "hole": {"density_of_states": 2.5, "harmonic_mean": 1.7}}}, "notes_on_the_results": {"notes_with_values_in_HSE06_unless_they_name_another_method": ["N_O–W_Hf(-2) is never the lowest charge (a negative U), by at least 0.01 eV: -1 and -3 are equal at 5.08 eV from the valence band's edge.", "In the search for starts N_O–W_Hf(-2) had another spin within 0.1 eV, so its spin is undecided.", "In r²SCAN the search's lowest N_O–W_Hf(-2) had a net spin of 1 μB, but that method's values here are at HSE06's spin.", "At the other charge's structure N_O–W_Hf(-2) has a lower electronic state than the one whose values are given: by 0.21 eV in DD-r²SCAN (net spin 1 μB) and 0.11 eV in HISS (net spin 1 μB).", "In the search for starts this pair at -2 and -3 lay above its separated parts at every Fermi level, so there it isn't bound, and would last only while they can't move."]}, "run_times": ["HSE06 relaxation and search for lower electronic states in our DFT code, 3 runs (144 atoms): 35 to 46 s each on one H100.", "HSE06 in our DFT code: both charges' relaxations, the points of both curves, and the searches for lower electronic states (144 atoms): 354 s on one H100.", "HSE06 relaxation of the perfect supercell, and band edges in the primitive cell, in our DFT code (144 atoms): 24 s on one H200.", "HSE06 electron–phonon couplings with the band edges in our DFT code (144 atoms): 183 s on one H100.", "DD-r²SCAN in our DFT code: both charges' relaxations, the points of both curves, and the searches for lower electronic states (144 atoms): 449 s on one H100.", "DD-r²SCAN relaxation of the perfect supercell, and band edges in the primitive cell, in our DFT code (144 atoms): 24 s on one H200.", "HISS in our DFT code: both charges' relaxations, the points of both curves, and the searches for lower electronic states (144 atoms): 513 s on one H100.", "HISS relaxation of the perfect supercell, and band edges in the primitive cell, in our DFT code (144 atoms): 34 s on one H200.", "r²SCAN in our DFT code: both charges' relaxations, the points of both curves, and the searches for lower electronic states (144 atoms): 1,755 s on 32 vCPUs (AMD EPYC 9755).", "r²SCAN relaxation of the perfect supercell, and band edges in the primitive cell, in our DFT code (144 atoms): 17 s on 32 vCPUs (AMD EPYC)."]}